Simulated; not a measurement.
{"formula": "CaBiAuSe3", "space_group": "P2_1/m", "property": "optical response and colour of a metal", "method": {"name": "r²SCAN+rVV10", "program": "dft", "known_error": "In our tests on 21 metals, its reflectance near 633 nm missed the measured one by 4 percentage points in the median, but by 19 to 28 in copper, TiN and AuAl₂, and in an earlier test by 38 in VN."}, "notes": ["The spectrum is that of independent particles, without local fields or spin–orbit coupling. The free electrons' damping isn't calculated, but taken as 0.1 eV. The transitions between bands are smeared by 0.1 eV, and their lifetimes, which would smooth peaks and dips, are left out.", "A reflectance is a flat surface's at normal incidence, and the colour is that of its mirror reflection in daylight. They and ε are means over polarisations. The film is free-standing and has that mean ε, and the sunlight is AM1.5G. The sphere is far smaller than the wavelength, and a value for a range is a mean over photon energy.", "The lowest plasmon is taken as the first energy at which ε₁ rises through zero with an ε₂ under 2, or under 5 if that zero is sharp. The strongest peak of energy loss can lie far higher. Over 8 eV ε₁ often grazes zero, so the plasmon can be many eV wide, and another zero could have counted. Its energy hasn't been tested against measurement."], "caution": "The crystal's structure or ground state is in some doubt; see the notes after the results.", "structure": {"cell": {"a": 8.138, "b": 3.989, "c": 10.078, "beta": 116.69}, "sites": [["Ca", "2e", 0.2662, 0.25, 0.2431], ["Bi", "2e", 0.7435, 0.25, 0.1645], ["Au", "2e", 0.1122, 0.25, 0.499], ["Se", "2e", 0.0516, 0.25, 0.8936], ["Se", "2e", 0.5467, 0.25, 0.8604], ["Se", "2e", 0.6828, 0.25, 0.4992]], "relaxed_in": "r²SCAN+rVV10", "starting_structure": "a guess, made by putting other elements into a known structure and scaling its cell"}, "values": {"unscreened_plasma_energy_of_free_electrons_eV": 1.56, "least_unscreened_plasma_energy_over_polarisations_eV": 0.18, "polarisation_of_plasmon_and_onset": "in the direction in which the crystal conducts best", "lowest_plasmon_eV": 16.03, "interband_onset_eV": null, "reflectance_percent": {"450 nm": 44, "550 nm": 40, "633 nm": 36, "650 nm": 36}, "permittivity_at_633_nm": {"ε1": 14, "ε2": 5.6}, "interband_ε2": {"0.5 eV": 34, "0.75 eV": 7.8, "1 eV": 4.2, "1.25 eV": 3.8, "1.5 eV": 3.9, "2 eV": 5.7, "3 eV": 17, "5 eV": 8.2}, "colour_CIELAB": {"L*": 69, "a*": -1, "b*": -5, "C*": 5}, "sunlight_absorbed_by_an_opaque_piece_percent": 63, "daylight_through_a_10_nm_film_percent": 37, "width_of_hyperbolic_range_eV": 0.0, "absorption_of_a_small_sphere_in_water_um2_per_um3": {"400 to 700 nm": 5.9, "700 to 1350 nm": 3.1}, "mean_interband_ε2_from_800_to_2500_nm": 8.2}, "ground_state": {"method": "r²SCAN+rVV10", "program": "dft", "energy_above_hull_meV_per_atom": 95, "magnetic_order": "none"}, "notes_on_the_results": {"notes": ["The free electrons' plasma energy is 1.56 eV (2.0 along b, 1.8 along a and 0.2 perpendicular to the ab plane). The plasmon is given for light polarised in the direction in which the crystal conducts best. That polarisation's ε₁ first rises through zero at 0.27 eV, but with an ε₂ of 23 that is too damped to count as a plasmon. The lowest zero that is sharp, or has little loss, is the plasmon at 16.03 eV.", "Up to 8 eV, the mean ε₂ of the transitions between bands has local peaks of 34 at 0.5 eV and 18 at 3.2 eV. For light polarised in the direction in which the crystal conducts best, the ε₂ of the transitions between bands is already over 1 at 0.3 eV, the lowest energy that is looked at, so no onset is given. A clear window, in which it stays under 1 just above the plasmon, is looked for only where the plasmon lies under 5 eV.", "At 633 nm, depending on the polarisation, the reflectance runs from 33 to 38%, a contrast of 5 points.", "Between 0.5 and 5 eV, a small sphere of it in water absorbs with its most prominent peak at 0.88 eV, where its cross-section for each volume is 6.4 μm² per μm³ and ε is −1.8 + 7.2i for the polarisation that absorbs most. By 5 eV that cross-section has risen further, to 58. The sphere's plasmon needs ε₁ near −3.5 and a small ε₂.", "From 4.60 eV to 5.58 eV, ε₁ is negative for one polarisation and positive for another, and that is the widest of several such stretches. But to count as hyperbolic it has to be larger in size than ε₂ in both, and no such range is 0.05 eV wide. Within that stretch it comes nearest at 5.12 eV, where ε is −2.9 + 7.9i at 4° from a and 1.8 + 8.1i nearly perpendicular to the ab plane.", "The remaining notes are on the crystal's structure and ground state.", "The crystal's relaxation moved far from the starting structure."]}, "run_times": {"this_property": ["r²SCAN+rVV10 single point with independent-particle optics (12 atoms, 216 k-points, 108-point k-mesh for the optics, 185 bands, k·p interpolation between the k-points): 49 s on 16 vCPUs (AMD EPYC)."]}}